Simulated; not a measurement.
{"series": "Ions by the loss of CO from Co(CO)2(NO)L (L neutral), in the gas", "what_changes": "the ligand L", "about": "These values are gathered from the members' own records, and the series may have further members that aren't given here. A pair of members is compared in the methods that have both. The methods disagree on it if two put it in opposite orders, each by more than any stated margin, and it's otherwise too close to tell if one is within that margin. Signs are counted likewise. A percentage is null where the mean size is within the margin. Agreement between methods doesn't show that they're right.", "quantities": [{"quantity": "the threshold at 0 K of dissociative ionisation, in eV", "methods_and_checks": ["A threshold is the least energy that an electron has to bring for the parts at rest, with no barrier or resonance calculated, and a negative one means that the step gives out energy. Single points in PySCF, in a triple-zeta basis with diffuse functions (quadruple zeta for CCSD(T)), on ωB97X-D3(BJ) structures, with a shared spin–orbit shift and, unless the value is vertical, zero-point energy. A member may never have been made. Each ion has the lowest form that any start reached. Other isomers weren't searched for, and may lie lower. The check that follows covers only the members that are marked as within it. On 16 measured thresholds of dissociative ionisation (of halomethanes, three hydrides and three carbonyls), ωB97M-V is off by a mean of 0.25 eV (2.1%), which passes the limit of 3% that was set beforehand, as do its trends."], "members": [{"member": "e⁻ + Co(vtms)(CO)2(NO) → Co(vtms)(CO)(NO)⁺ (rearranged) + CO + 2 e⁻ (L = vtms, vinyltrimethylsilane)", "note": "Co(vtms)(CO)(NO)⁺ has 1 new Co–C contact at a bonding distance (2.32 Å). So this value isn't comparable with an intact ion's. ωB97M-V lies 0.36 eV outside the other functionals' range for this value, so the main value is unsure. In smaller compounds of transition metals where it did so, CCSD(T) usually lay towards the others. In ωB97M-V, Co(vtms)(CO)2(NO) is a mixture of spins (⟨S²⟩ is 0.91, against 0.00 for a pure singlet), and no energy is corrected for that. Its own record has more doubts.", "ωB97M-V": 7.56, "PBE0-D3(BJ)": 7.92, "r²SCAN-D4": 8.66, "B2GP-PLYP-D3(BJ)": 8.7}, {"member": "e⁻ + Co(C2Me2)(CO)2(NO) → Co(C2Me2)(CO)(NO)⁺ + CO + 2 e⁻ (L = C2Me2, 2-butyne)", "note": "ωB97M-V lies 0.40 eV outside the other functionals' range for this value, so the main value is unsure. In smaller compounds of transition metals where it did so, CCSD(T) usually lay towards the others. In ωB97M-V, Co(C2Me2)(CO)2(NO) is a mixture of spins (⟨S²⟩ is 0.96, against 0.00 for a pure singlet), and no energy is corrected for that. Its own record has more doubts.", "ωB97M-V": 7.4, "PBE0-D3(BJ)": 7.8, "r²SCAN-D4": 8.65, "B2GP-PLYP-D3(BJ)": 8.18}, {"member": "e⁻ + Co(CO)2(NO)(N2) → Co(CO)(NO)(N2)⁺ + CO + 2 e⁻ (L = N2, dinitrogen)", "note": "ωB97M-V lies 0.33 eV outside the other functionals' range for this value, so the main value is unsure. In smaller compounds of transition metals where it did so, CCSD(T) usually lay towards the others. In ωB97M-V, Co(CO)2(NO)(N2) is a mixture of spins (⟨S²⟩ is 1.02, against 0.00 for a pure singlet), and no energy is corrected for that. Its own record has more doubts.", "ωB97M-V": 8.19, "PBE0-D3(BJ)": 8.7, "r²SCAN-D4": 9.56, "B2GP-PLYP-D3(BJ)": 8.52}, {"member": "e⁻ + Co(CO)2(NO)(CNMe) → Co(CO)(NO)(CNMe)⁺ + CO + 2 e⁻ (L = CNMe, methyl isocyanide)", "note": "ωB97M-V lies 0.38 eV outside the other functionals' range for this value, so the main value is unsure. In smaller compounds of transition metals where it did so, CCSD(T) usually lay towards the others. In ωB97M-V, Co(CO)2(NO)(CNMe) is a mixture of spins (⟨S²⟩ is 0.87, against 0.00 for a pure singlet), and no energy is corrected for that. Its own record has more doubts.", "ωB97M-V": 7.53, "PBE0-D3(BJ)": 8.02, "r²SCAN-D4": 8.93, "B2GP-PLYP-D3(BJ)": 7.91}, {"member": "e⁻ + Co(CO)2(NO)(PH3) → Co(CO)(NO)(PH3)⁺ + CO + 2 e⁻ (L = PH3, phosphine)", "note": "ωB97M-V is 0.86 eV from CCSD(T) for this value, so the main value is unsure. CCSD(T) is unsure, since its triples move it by 0.97 eV for this value. Its own record has more doubts.", "ωB97M-V": 7.92, "PBE0-D3(BJ)": 8.38, "r²SCAN-D4": 9.29, "B2GP-PLYP-D3(BJ)": 8.31, "CCSD(T)": 8.78}, {"member": "e⁻ + Co(CO)2(NO)(PMe3) → Co(CO)(NO)(PMe3)⁺ + CO + 2 e⁻ (L = PMe3, trimethylphosphine)", "note": "ωB97M-V lies 0.43 eV outside the other functionals' range for this value, so the main value is unsure. In smaller compounds of transition metals where it did so, CCSD(T) usually lay towards the others. In ωB97M-V, Co(CO)2(NO)(PMe3) is a mixture of spins (⟨S²⟩ is 0.77, against 0.00 for a pure singlet), and no energy is corrected for that. Its own record has more doubts.", "ωB97M-V": 7.58, "PBE0-D3(BJ)": 8.0, "r²SCAN-D4": 8.91, "B2GP-PLYP-D3(BJ)": 8.92}, {"member": "e⁻ + Co(CO)2(NO)(NMe3) → Co(CO)(NO)(NMe3)⁺ + CO + 2 e⁻ (L = NMe3, trimethylamine)", "note": "ωB97M-V lies 0.35 eV outside the other functionals' range for this value, so the main value is unsure. In smaller compounds of transition metals where it did so, CCSD(T) usually lay towards the others. In ωB97M-V, Co(CO)2(NO)(NMe3) is a mixture of spins (⟨S²⟩ is 1.14, against 0.00 for a pure singlet), and no energy is corrected for that. Its own record has more doubts.", "ωB97M-V": 7.37, "PBE0-D3(BJ)": 7.72, "r²SCAN-D4": 8.49, "B2GP-PLYP-D3(BJ)": 8.07}, {"member": "e⁻ + Co(CO)2(NO)(py) → Co(CO)(NO)(py)⁺ + CO + 2 e⁻ (L = py, pyridine)", "note": "ωB97M-V lies 0.37 eV outside the other functionals' range for this value, so the main value is unsure. In smaller compounds of transition metals where it did so, CCSD(T) usually lay towards the others. In ωB97M-V, Co(CO)2(NO)(py) is a mixture of spins (⟨S²⟩ is 1.14, against 0.00 for a pure singlet), and no energy is corrected for that. Its own record has more doubts.", "ωB97M-V": 7.22, "PBE0-D3(BJ)": 7.59, "r²SCAN-D4": 8.38, "B2GP-PLYP-D3(BJ)": 7.81}, {"member": "e⁻ + Co(CO)2(NO)(NCMe) → Co(CO)(NO)(NCMe)⁺ + CO + 2 e⁻ (L = NCMe, acetonitrile)", "note": "ωB97M-V lies 0.42 eV outside the other functionals' range for this value, so the main value is unsure. In smaller compounds of transition metals where it did so, CCSD(T) usually lay towards the others. In ωB97M-V, Co(CO)2(NO)(NCMe) is a mixture of spins (⟨S²⟩ is 1.09, against 0.00 for a pure singlet), and no energy is corrected for that. Its own record has more doubts.", "ωB97M-V": 7.23, "PBE0-D3(BJ)": 7.65, "r²SCAN-D4": 8.41, "B2GP-PLYP-D3(BJ)": 8.43}, {"member": "e⁻ + Co(CO)2(NO)(OH2) → Co(CO)(NO)(OH2)⁺ + CO + 2 e⁻ (L = OH2, aqua)", "note": "ωB97M-V is 0.52 eV from CCSD(T) for this value, so the main value is unsure. CCSD(T) is unsure, since its triples move it by 0.71 eV for this value. Its own record has more doubts.", "ωB97M-V": 7.58, "PBE0-D3(BJ)": 7.97, "r²SCAN-D4": 8.63, "B2GP-PLYP-D3(BJ)": 8.61, "CCSD(T)": 8.1}, {"member": "e⁻ + Co(CO)2(NO)(thf) → Co(CO)(NO)(thf)⁺ + CO + 2 e⁻ (L = thf, tetrahydrofuran)", "note": "ωB97M-V lies 0.35 eV outside the other functionals' range for this value, so the main value is unsure. In smaller compounds of transition metals where it did so, CCSD(T) usually lay towards the others. In ωB97M-V, Co(CO)2(NO)(thf) is a mixture of spins (⟨S²⟩ is 1.19, against 0.00 for a pure singlet), and no energy is corrected for that. Its own record has more doubts.", "ωB97M-V": 7.25, "PBE0-D3(BJ)": 7.6, "r²SCAN-D4": 8.32, "B2GP-PLYP-D3(BJ)": 8.04}, {"member": "e⁻ + Co(CO)2(NO)(SMe2) → Co(CO)(NO)(SMe2)⁺ + CO + 2 e⁻ (L = SMe2, dimethyl sulfide)", "note": "ωB97M-V lies 0.38 eV outside the other functionals' range for this value, so the main value is unsure. In smaller compounds of transition metals where it did so, CCSD(T) usually lay towards the others. In ωB97M-V, Co(CO)2(NO)(SMe2) is a mixture of spins (⟨S²⟩ is 1.04, against 0.00 for a pure singlet), and no energy is corrected for that. Its own record has more doubts.", "ωB97M-V": 7.58, "PBE0-D3(BJ)": 7.96, "r²SCAN-D4": 8.71, "B2GP-PLYP-D3(BJ)": 8.77}], "agreement": {"margin": 0.05, "all methods": {"on_each_member's_sign": {"agree": 12, "disagree": 0}, "on_each_pair's_order": {"agree": 34, "disagree": 19, "too_close_to_tell": 13}}, "PBE0-D3(BJ) against ωB97M-V": {"on_each_member's_sign": {"agree": 12, "disagree": 0}, "on_each_pair's_order": {"agree": 52, "disagree": 0, "too_close_to_tell": 14}, "mean_difference": 0.408, "mean_absolute_difference_as_percent_of_the_mean_size": 5.4, "mean_absolute_difference_in_changes_between_members_as_percent_of_their_mean_size": 19.7}, "r²SCAN-D4 against ωB97M-V": {"on_each_member's_sign": {"agree": 12, "disagree": 0}, "on_each_pair's_order": {"agree": 50, "disagree": 0, "too_close_to_tell": 16}, "mean_difference": 1.21, "mean_absolute_difference_as_percent_of_the_mean_size": 16.1, "mean_absolute_difference_in_changes_between_members_as_percent_of_their_mean_size": 47.4}, "B2GP-PLYP-D3(BJ) against ωB97M-V": {"on_each_member's_sign": {"agree": 12, "disagree": 0}, "on_each_pair's_order": {"agree": 36, "disagree": 15, "too_close_to_tell": 15}, "mean_difference": 0.822, "mean_absolute_difference_as_percent_of_the_mean_size": 10.9, "mean_absolute_difference_in_changes_between_members_as_percent_of_their_mean_size": 133.8}, "CCSD(T) against ωB97M-V": {"on_each_member's_sign": {"agree": 2, "disagree": 0}, "on_each_pair's_order": {"agree": 1, "disagree": 0}, "mean_difference": 0.69, "mean_absolute_difference_as_percent_of_the_mean_size": 8.9, "mean_absolute_difference_in_changes_between_members_as_percent_of_their_mean_size": 100.0}}}, {"quantity": "the threshold at 0 K of dissociative attachment, with the electron on what remains, in eV"}]}